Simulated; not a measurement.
{"formula": "Rb3U2PuS6", "space_group": "C2/m", "property": "orbital make-up of the electronic states", "method": {"name": "r²SCAN+rVV10, with Löwdin's projections of the states", "program": "our DFT code", "known_error": "In our tests on 61 crystals, our DFT code and VASP agreed within 0.05 eV on a centre and 1 point on a share nine times in ten, but another choice of orbitals often changes a share by 10 to 60% of itself, and typically moves a centre by 0.1 eV, or by 0.3 for an early metal's d and 0.7 for a metal's p."}, "notes": ["Our DFT code projects the states on free atoms' orbitals, made orthogonal by Löwdin's method, and our own script averages over energy, so counts and shares are approximate.", "A shell's centre is the mean energy of the middle 80% of its filled states, over all its element's atoms, and its marks are the means around their 10% and 90% points. Its count includes its share of the bonds, so a formally empty shell has one too.", "Energies are from the Fermi level, and states are counted down to −12 eV, or −17 for Rb 4p, U 6d, Pu 6d and S 3p. A shell may have gaps between its marks, so its centre is a mean and needn't be a level. Weight in a distant band can pull a mark far out, and the centre too.", "In reality the 5f states of U and Pu are much changed by spin–orbit coupling and by correlation, which are left out, so their figures are only a rough guide.", "Densities of states are of both spins, and are converged to about 5%, except beside narrow peaks and in dips. Those at the Fermi level are averaged over about 0.1 eV, so beside a steep edge they take in its tail.", "The empty d shell of Rb isn't projected on, though those of Ca, Sr and Ba are. So the other atoms' figures take in part of that weight, and can read up to about a fifth higher than they would beside one of those three.", "The rest of the states lies in shells that aren't named, such as most elements' outer s, or in no orbital, as between the atoms. Most metals' empty p shells aren't projected on, so their neighbours' counts and shares take in part of that weight.", "The d shells of U and Pu are wide enough to take in part of the neighbours' states, so their weight in the filled states and at the Fermi level can be too high.", "These states are calculated without spin–orbit coupling, which would split Rb 4p.", "The remaining notes are on the crystal's structure and ground state.", "A partly filled 5f shell has several states in r²SCAN, and a calculation can end in one that is up to 0.1 eV per atom above the lowest, with another gap and another ranking of the magnetic orders.", "The ground state's moments on uranium and plutonium are the spins alone, without the orbital moments that spin–orbit coupling brings. The real moments on uranium and plutonium, and their order, may be quite different, or they may vanish.", "r²SCAN puts the filled 5f levels of uranium and plutonium too high and the empty ones too low, which can close a gap, and then makes its magnetic order unreliable.", "r²SCAN+rVV10 can give a metal moments that are too large, or that the real one lacks, and can choose the wrong order."], "caution": "The crystal's structure or ground state is in some doubt; see the notes after the results.", "structure": {"cell": {"a": 7.154, "b": 12.448, "c": 8.011, "beta": 107.3}, "sites": [["Rb", "2a", 0, 0, 0], ["Rb", "4g", 0, 0.3347, 0], ["U", "4h", 0, 0.1668, 0.5], ["Pu", "2d", 0, 0.5, 0.5], ["S", "4i", 0.2313, 0, 0.6981], ["S", "8j", 0.2339, 0.3324, 0.6983]], "relaxed_in": "r²SCAN+rVV10", "starting_structure": "a calculated one from the Alexandria database"}, "values": {"filled_shells": {"Rb 4p": {"electrons_per_atom": 6.0, "centre_eV": -12.46, "lower_mark_eV": -13.1, "upper_mark_eV": -12.2}, "U 6d": {"electrons_per_atom": 2.0, "centre_eV": null, "lower_mark_eV": null, "upper_mark_eV": -2.7}, "U 5f": {"electrons_per_atom": 3.1, "centre_eV": -0.66, "lower_mark_eV": -3.0, "upper_mark_eV": -0.2}, "Pu 6d": {"electrons_per_atom": 2.0, "centre_eV": null, "lower_mark_eV": null, "upper_mark_eV": -2.4}, "Pu 5f": {"electrons_per_atom": 5.4, "centre_eV": -1.17, "lower_mark_eV": -2.5, "upper_mark_eV": -0.7}, "S 3p": {"electrons_per_atom": 4.7, "centre_eV": -3.78, "lower_mark_eV": -4.8, "upper_mark_eV": -3.0}}, "states_at_the_fermi_level_per_eV_per_atom": 0.24, "mean_states_per_eV_per_atom_in_ranges_from_the_fermi_level": {"−1.5 to 0 eV": 0.56, "−0.3 to 0 eV": 0.53, "0 to 0.3 eV": 0.45, "0 to 1.5 eV": 0.68}, "shares_at_the_fermi_level_percent": {"Pu 5f": 43, "U 5f": 36, "U 6d": 9, "S 3p": 6, "Pu 6d": 3, "the rest": 4}, "states_at_the_fermi_level_per_eV_per_atom_of_its_element": {"U 6d": 0.13, "U 5f": 0.5, "Pu 6d": 0.075, "Pu 5f": 1.21, "S 3p": 0.029}}, "ground_state": {"method": "r²SCAN+rVV10", "program": "our DFT code", "energy_above_hull_meV_per_atom": 0, "magnetic_order": "ferromagnetic", "kind_of_order_is_decided_in_this_method": false}, "notes_on_the_results": {"notes": ["Part of U 6d lies far down, among the s bands, which pull its lower mark down to −13.6 eV, and can pull its centre too, which comes out at −5.35 eV, so neither is given as a value.", "Part of Pu 6d lies far down, among the s bands, which pull its lower mark down to −13.6 eV, and can pull its centre too, which comes out at −5.67 eV, so neither is given as a value.", "Within 1.5 eV of the Fermi level the density of states, per eV and atom and averaged over about 0.1 eV, is highest (1.30) at +1.10 eV. Unaveraged, it is under 0.002, as in a gap or a very light band, from about −1.63 to −1.32 eV.", "The remaining notes are on the crystal's structure and ground state.", "The magnetic order is undecided, since the lowest states are too close to rank with confidence.", "The gap depends on the order: in r²SCAN+rVV10 and on the same k-points, another state, with opposed spins and no net moment, has a gap of 0.29 eV."]}, "run_times": {"this_property": ["Our DFT code, r²SCAN+rVV10 single point with density of states (12 atoms, 180 k-points, 1,089-point k-mesh for the density of states, spin-polarised): 12 min on 16 vCPUs (Intel Xeon)."]}}